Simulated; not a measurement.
{"formula": "Li2PaTi2S6", "space_group": "C2/m", "property": "Bader charges", "method": {"name": "r²SCAN, with Bader's analysis of the density", "program": "our DFT code", "known_error": "In our tests on over 100 crystals, our DFT code's and VASP's mean charges of an element differed by 0.01 e in the median, and by about 0.3 e at most, in perchlorates, where our DFT code's match a calculation with all the electrons."}, "notes": ["A Bader charge is not an oxidation state: in a salt it's usually smaller, and in an alloy it also counts how the atoms share the space.", "Our own script averages the atoms' charges, and gives any maximum of the density on a bond between two like atoms of a non-metal or metalloid to those atoms.", "Electrons between the atoms, as in an electride, count as an atom's unless the density has a maximum there.", "The values leave out spin–orbit coupling.", "The remaining notes are on the crystal's structure and ground state.", "Few compounds of Pa have been made, so a missing competing phase is likelier than usual.", "A partly filled 5f shell has several states in r²SCAN, and a calculation can end in one that is up to 0.1 eV per atom above the lowest, with another gap and another ranking of the magnetic orders.", "r²SCAN puts the filled 5f levels of protactinium too high and the empty ones too low, which can close a gap.", "Without a U, r²SCAN can turn an insulating sulfide or selenide with moments into a metal, as r²SCAN did GaV₄S₈ in our tests, though most such metals had no gap in HSE06 either.", "r²SCAN can give a metal moments that are too large, or that the real one lacks, and can choose the wrong order."], "caution": "The crystal's structure or ground state is in some doubt; see the notes after the results.", "values": {"mean_charges_e": {"Li": 0.91, "Pa": 2.25, "Ti": 1.67, "S": -1.23}, "mean_basin_volumes_Å3": {"Li": 3.8, "Pa": 18.4, "Ti": 10.1, "S": 28.0}}, "structure": {"cell": {"a": 6.302, "b": 10.997, "c": 6.534, "beta": 108.95}, "sites": [["Li", "4g", 0, 0.1691, 0], ["Pa", "2c", 0, 0, 0.5], ["Ti", "4h", 0, 0.3356, 0.5], ["S", "4i", 0.2684, 0, 0.2614], ["S", "8j", 0.2498, 0.3235, 0.2642]], "relaxed_in": "r²SCAN", "starting_structure": "a calculated one from the Alexandria database"}, "ground_state": {"method": "r²SCAN", "program": "our DFT code", "energy_above_hull_meV_per_atom": 32, "magnetic_order": "antiferromagnetic", "kind_of_order_is_decided_in_this_method": false}, "notes_on_the_results": {"notes": ["The remaining notes are on the crystal's structure and ground state.", "The ground state's moments on protactinium are the spins alone, without the orbital moments that spin–orbit coupling brings. The real moments on protactinium, and their order, may be quite different, or they may vanish.", "The magnetic order is undecided, since the lowest states are too close to rank with confidence."]}, "run_times": {"this_property": ["Our DFT code, r²SCAN single point with Bader charges (22 atoms, 256 k-points, spin-polarised): 80 s on 16 vCPUs (Intel Xeon)."]}}